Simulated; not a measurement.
{"formula": "GdCoC", "space_group": "P4_2/mmc", "property": "surface energy and work function", "of": {"face": "(1 0 0)", "terminations": ["Co2C, with Gd2C at 1.82 Å beneath it as cut", "Gd2C, with Co2C at 1.82 Å beneath it as cut"]}, "method": {"name": "r²SCAN on a slab", "program": "dft", "known_error": "In our r²SCAN tests on four faces of Fe and Ni, work functions were 0.25 to 1.0 eV too low, and Fe's mean surface energy matched measurement; other magnets' are untested."}, "notes": ["The slab was started in the crystal's magnetic order, and no other was tried at the face.", "The surface stress is rough: in our test on one face of a metal, it went from 0.8 to 1.9 N/m with the mesh and the thickness.", "The moments are sizes, for each element's outermost atoms, however deep those lie. Each is within a sphere whose radius is about 0.4 of its atom's shortest bond, so a change in that bond at the face changes the value by that alone.", "The cut breaks 31.0 Gd–Co (3.13 Å), 7.8 Gd–C (2.54 Å), 7.8 Gd–Gd (3.64 Å) and 3.9 Co–C (1.82 Å) bonds per nm², for the two new faces together.", "The slab's two sides differ, so its energy and stress are their means, and any pair of numbers is in the order of the terminations.", "The slab is bare and stoichiometric. A learned potential (PET-OMat, with Tb for Gd) chose its cut and starting positions, from which r²SCAN relaxed it, with its middle held. A reconstruction may have been missed, and no other thickness was tried.", "The remaining notes are on the crystal's structure and ground state.", "r²SCAN can give a metal moments that are too large, or that the real one lacks, and can choose the wrong order."], "structure": {"cell": {"a": 3.643, "c": 7.082}, "sites": [["Gd", "2e", 0, 0, 0.25], ["Co", "2b", 0.5, 0.5, 0], ["C", "2c", 0, 0.5, 0]], "relaxed_in": "r²SCAN", "starting_structure": "a calculated one from the Materials Project", "slab": {"atoms": 72, "thickness_A": 10.9, "surface_cell": {"a": 7.29, "b": 14.16, "gamma": 90.0}}}, "values": {"mean_surface_energy_J_per_m2": 1.99, "work_function_eV": [4.5, 3.39], "mean_tensile_surface_stress_averaged_over_directions_N_per_m": 1.2, "outer_atoms_move_out_from_slab_middle_A": [{"Co": {"least": -0.12, "greatest": 0.01}, "C": -0.02}, {"Gd": -0.05, "C": 0.0}], "moment_within_spheres_of_topmost_atoms_μB": [{"Co": 1.56, "Gd": 6.94}, {"Co": 1.27, "Gd": 6.97}], "their_moment_within_spheres_in_the_crystal_μB": [{"Co": 1.28, "Gd": 6.95}, {"Co": 1.28, "Gd": 6.95}]}, "ground_state": {"method": "r²SCAN", "program": "dft", "energy_above_hull_meV_per_atom": 0, "magnetic_order": "antiferromagnetic"}, "notes_on_the_results": {"notes": ["Relaxing doubles the face's cell.", "Another cut of this face gives 2.27 J/m²."]}, "run_times": {"this_property": ["The learned potential PET-OMat, first guess at the structure, which DFT may not use (12 atoms): 8 s on 4 vCPUs (AMD EPYC).", "The learned potential PET-OMat, screening and relaxations of candidate slabs, 3 runs (at most 96 atoms): from 87 s (1 face) to 6.2 min (12 faces) on 16 vCPUs (AMD EPYC), summing to 10 min.", "r²SCAN relaxation in a fixed cell, 4 runs (spin-polarised, cell with vacuum): from 2.4 min (36 atoms, 30 k-points, 7 steps) to 33 min (72 atoms, 15 k-points, 6 steps) on 16 vCPUs, summing to 93 min.", "r²SCAN relaxation in a fixed cell (96 atoms, 15 k-points, spin-polarised, cell with vacuum, 7 steps): 7.7 min on 32 vCPUs (AMD EPYC).", "r²SCAN single point, 5 runs (spin-polarised): from 2.4 min (36 atoms, 64 k-points, cell with vacuum) to 21 min (48 atoms, 66 k-points, cell with vacuum) on 16 vCPUs, summing to 66 min.", "r²SCAN single point (12 atoms, 1,176 k-points, spin-polarised): 4.3 min on 4 vCPUs (Intel Xeon 6975P-C).", "r²SCAN single point (96 atoms, 28 k-points, spin-polarised, cell with vacuum): 6.6 min on 32 vCPUs (AMD EPYC).", "r²SCAN single point, 3 runs (spin-polarised): from 5 s (12 atoms, 1,152 k-points) to 9 s (24 atoms, 588 k-points) on one H100 GPU, summing to 21 s.", "Together these used 53 vCPU-hours and 21 s of an H100.", "These runs were for 5 cuts of its faces together."]}}